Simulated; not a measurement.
{"formula": "LaHoPdSe3", "space_group": "P2_1/m", "property": "relaxed structure and formation energy", "method": {"name": "r²SCAN", "program": "our DFT code", "known_error": "On compounds of trivalent lanthanides with 4f in the core in our tests, it missed measured volumes by 1.5% and five formation enthalpies by 0.1 eV per atom on average. Its competing phases and elements may have used any of our builds. Put on one zero, their energies agreed within 0.13 meV per atom in nine of ten, but about one magnetic run in fifty ended in another state."}, "notes": ["The hull is built from a list of measured and predicted phases of these elements, in the same method. Most of those were relaxed by a learned potential and then loosely by DFT, which in a few left the potential's cell as it was.", "A label such as Se1 counts that element's sites, in the structure's order.", "Our list of phases has no other structure of this formula, so none was compared.", "Ho is calculated as trivalent, with its 4f electrons held in the core, so their moment and levels are left out. Its PAW file is pslibrary's, regenerated with an added f projector that was set by agreement with VASP.", "Holding 4f in the core leaves false steps in formation energy from one lanthanide to the next. The energy above the hull mostly cancels these steps. A frozen 4f shell overstates the lanthanides' contraction. In our r²SCAN tests against measured cells, insulators' volumes were typically 2% too large with Pr or Nd and 1 to 2% too small with Dy to Tm, against 0.5% too large with Y, La or Lu."], "caution": "Some of these results are doubtful; see the notes after them.", "values": {"formation_energy_eV_per_atom": -1.875, "energy_above_hull_meV_per_atom": 25, "band_gap_eV": 0.17, "gap_is_direct": false, "least_direct_gap_eV": 0.25, "density_g_per_cm3": 7.4, "volume_Å3_per_atom": 24.21, "magnetic_order_without_4f_moments": "none", "dimensions_of_bonding": 3, "is_polar": false, "nearest_neighbours_Å": {"Pd–Se": 2.55, "Ho–Se": 2.79, "La–Se": 3.0}, "neighbours": {"La": "7 Se (6 at 3.00 to 3.11 and 1 at 3.69 Å), 3 Pd (1 at 3.30 and 2 at 3.56 Å), 2 Ho at 4.00 and 4.07 Å and 2 La at 4.04 Å [1 more Se at 4.10 Å]", "Ho": "6 Se at 2.79 to 2.92 Å and 2 Pd at 3.13 Å [HoSe₆ octahedron, angles 82 to 103°]", "Pd": "4 Se (1 at 2.55, 2 at 2.68 and 1 at 2.94 Å), 2 Pd at 2.89 Å, 2 Ho at 3.13 Å and 3 La (1 at 3.30 and 2 at 3.56 Å)", "Se1": "1 Pd at 2.55 Å, 2 Ho at 2.83 Å and 2 La at 3.07 Å", "Se2": "3 Ho (2 at 2.88 and 1 at 2.92 Å) and 2 La at 3.11 Å", "Se3": "3 Pd (2 at 2.68 and 1 at 2.94 Å), 1 Ho at 2.79 Å and 3 La (2 at 3.00 and 1 at 3.69 Å)"}, "lowest_mixture_of_other_formulas": [{"formula": "LaHo3Se6", "space_group": "P2_1/m", "share_of_atoms": 0.417, "formation_energy_eV_per_atom": -2.24, "structure_is_by_analogy": true}, {"formula": "La3HoSe6", "space_group": "Pnnm", "share_of_atoms": 0.417, "formation_energy_eV_per_atom": -2.319, "structure_is_by_analogy": true}, {"formula": "Pd", "share_of_atoms": 0.167}], "energy_above_that_mixture_meV_per_atom": 25}, "structure": {"cell": {"a": 7.745, "b": 4.039, "c": 9.597, "beta": 104.58}, "sites": [["La", "2e", 0.2262, 0.25, 0.2948], ["Ho", "2e", 0.6933, 0.25, 0.1728], ["Pd", "2e", 0.0951, 0.25, 0.5969], ["Se", "2e", 0.06, 0.25, 0.8537], ["Se", "2e", 0.5787, 0.25, 0.8586], ["Se", "2e", 0.7089, 0.25, 0.4659]], "relaxed_in": "r²SCAN", "before_relaxation": {"source": "a calculated one from the Alexandria database", "space_group": "P2_1/m", "cell": {"a": 7.913, "b": 4.051, "c": 9.447, "beta": 103.44}, "sites": [["La", "2e", 0.2038, 0.25, 0.282], ["Ho", "2e", 0.6856, 0.25, 0.1747], ["Pd", "2e", 0.0937, 0.25, 0.5985], ["Se", "2e", 0.0739, 0.25, 0.8651], ["Se", "2e", 0.5812, 0.25, 0.8538], ["Se", "2e", 0.7209, 0.25, 0.4757]]}}, "notes_on_the_results": {"notes": ["DFT reaches this structure both by itself and after a learned potential has taken the relaxation's first steps. No distortion of lower symmetry was looked for, except any that an order of spins or orbitals brings, so the crystal may be unstable against one.", "With a gap as narrow as this crystal's, r²SCAN can put the wrong valley lowest, as it does in Ge.", "Through its 7 Se, La shares faces with 2 La and 1 Ho, edges with 2 La, 1 Ho and 3 Pd, and corners with 8 Ho and 5 Pd. Through its 6 Se, Ho shares a face with 1 La, edges with 1 La, 4 Ho and 2 Pd, and corners with 8 La and 1 Pd. Through its 4 Se, Pd shares edges with 3 La, 2 Ho and 2 Pd, and corners with 5 La, 1 Ho and 2 Pd (Pd–Se–Pd 98°).", "The formation energy is relative to double hcp La, hcp Ho (taken without spin, though weak 5d moments would lower that metal by about 20 meV per atom in r²SCAN with 4f frozen), fcc Pd (ferromagnetic in r²SCAN, unlike the real metal; the moments lower that metal by about 10 meV per Pd atom) and trigonal Se.", "No moments survive from a start with parallel spins.", "The band gap is indirect, from Γ to the zone-boundary point k = (0, 0, 0.5). The least direct gap lies at a point near k = (0.02, 0, 0.28). Here k is in the reciprocal axes of the conventional cell.", "In r²SCAN, a gap as narrow as this crystal's is often half the real one, or less."]}, "run_times": {"relaxation_and_ground_state": ["The learned potential PET-OMat, first guess at the structure, which DFT may not use (12 atoms): 25 s on 4 vCPUs (Intel Xeon).", "Our DFT code, r²SCAN single point, 8 runs (12 atoms): from 13 s (48 k-points, light settings) to 61 s (144 k-points) on 4 vCPUs (Intel Xeon), summing to 4.9 min.", "Our DFT code, r²SCAN relaxation, 2 runs (12 atoms): 26 s (60 k-points, 8 steps) and 73 s (144 k-points, 11 steps) on 16 vCPUs (Intel Xeon).", "Our DFT code, r²SCAN relaxation (12 atoms, 36 k-points, 4 steps): 34 s on 4 vCPUs (Intel Xeon).", "Our DFT code, r²SCAN single point with band energies (12 atoms, 80 k-points, bands at 141 k-points): 36 s on 16 vCPUs (Intel Xeon).", "Our DFT code, r²SCAN single point with band energies, 3 runs (12 atoms, 80 k-points): from 34 s (bands at 10 k-points) to 43 s (bands at 35 k-points) on 4 vCPUs (Intel Xeon), summing to 1.9 min.", "Together these used 67 vCPU-minutes."]}}